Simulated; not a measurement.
{"formula": "K2NaZnH5", "space_group": "I4/mcm", "property": "effective masses", "method": {"name": "r²SCAN without spin–orbit coupling or phonons, as the bare bands' conductivity masses, averaged over each edge's carriers at 300 K", "program": "The DFT code and BoltzTraP2 26.3.1", "known_error": "We have no test on bands as narrow as its holes', whose masses depend strongly on the functional, and whose real carriers often hop as small polarons, while in our tests the electrons' masses of 12 semiconductors were 8% off HSE06's."}, "notes": ["A carrier's mass is the harmonic mean over directions.", "The distance to the next band is the least at one k-point, among the states within 0.1 eV of the edge.", "A density-of-states mass gives the effective density of states at 300 K, and can lie under the conductivity mass where a band isn't parabolic.", "Coordinates of k are in the reciprocal axes of the conventional cell.", "The remaining notes are on the crystal's structure and ground state.", "The gap in r²SCAN is typically 20 to 30% too narrow, by our tests."], "structure": {"cell": {"a": 7.46, "c": 10.483}, "sites": [["K", "8h", 0.1813, 0.6813, 0], ["Na", "4a", 0, 0, 0.25], ["Zn", "4b", 0, 0.5, 0.25], ["H", "4c", 0, 0, 0], ["H", "16l", 0.1259, 0.6259, 0.3402]], "relaxed_in": "r²SCAN", "starting_structure": "a calculated one from the Alexandria database"}, "values": {"electron_mass_mₑ": 0.54, "electron_masses_by_direction_mₑ": {"in the ab plane": 0.56, "along c": 0.51}, "electron_density_of_states_mass_mₑ": 0.53, "effective_density_of_conduction_states_at_300_K_per_cm3": 9.8e+18, "conduction_bottom_at": "Γ", "distance_to_the_next_conduction_band_eV": 1.08, "hole_mass_mₑ": 8.0, "hole_masses_by_direction_mₑ": {"in the ab plane": 11, "along c": 5.0}, "hole_density_of_states_mass_mₑ": 6.4, "effective_density_of_valence_states_at_300_K_per_cm3": 4.1e+20, "valence_top_at": "zone-boundary point k = (0, 0, 1)", "distance_to_the_next_valence_band_eV": 0.0}, "ground_state": {"method": "r²SCAN", "program": "dft", "energy_above_hull_meV_per_atom": 62, "magnetic_order": "none"}, "run_times": {"this_property": ["r²SCAN single point with band energies (18 atoms, 3×3×3 k-mesh, bands at 27 k-points): 13 s on 4 vCPUs (Intel Xeon).", "r²SCAN single point with band energies, 4 runs (18 atoms, 3×3×3 k-mesh): from 7 s (bands at 83 k-points) to 16 s (bands at 320 k-points) on 16 vCPUs (Intel Xeon), summing to 49 s.", "BoltzTraP2, band interpolation and Boltzmann transport (18 atoms, 5 bands, 210 irreducible k-points): 3 s on 4 vCPUs (AMD EPYC).", "Together these used 14 vCPU-minutes."]}}